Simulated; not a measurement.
{"formula": "AgAuCd2", "space_group": "Fm-3m", "property": "Mössbauer parameters", "of": {"nucleus": "197Au"}, "method": {"name": "r²SCAN", "program": "dft", "known_error": "In our tests on ten salts, and no alloy, its splittings missed the measured ones by 0.4 mm/s on average, and by as much where they were small."}, "notes": ["The parameters are for atoms at rest. They are calculated with harder PAW data than usual. Velocities are for the γ ray of 77.3 keV.", "The values leave out spin–orbit coupling."], "values": {"sites": {"Au": {"isomer_shift_mm_per_s": null, "quadrupole_splitting_mm_per_s": 0}}}, "structure": {"cell": {"a": 6.691}, "sites": [["Ag", "4a", 0, 0, 0], ["Au", "4b", 0.5, 0.5, 0.5], ["Cd", "8c", 0.25, 0.25, 0.25]], "relaxed_in": "r²SCAN", "starting_structure": "a measured one from the Crystallography Open Database"}, "ground_state": {"method": "r²SCAN", "program": "dft", "energy_above_hull_meV_per_atom": 3, "magnetic_order": "none"}, "notes_on_the_results": {"notes": ["At Au the isomer shift comes out as +2.35 mm/s.", "By Löwdin's projections, Au's d orbitals hold 9.82 electrons. These counts move charge from anions to cations, so they compare only between sites with like neighbours, and to about 0.03 electron.", "The isomer shift is against a source in Pt, from the density at the nucleus by a straight line that is fitted to the measured shifts of 12 sites. It misses those by nearly a fifth of their range, so the shift isn't given as a value."]}, "run_times": {"this_property": ["r²SCAN single point with electric field gradients, 2 runs (4 atoms, 800 eV cutoff): 14 s (17×17×17 k-mesh) and 31 s (24×24×24 k-mesh) on 4 vCPUs (AMD EPYC).", "r²SCAN single point (4 atoms, 14×14×14 k-mesh): 10 s on 4 vCPUs (AMD EPYC).", "Together these used 3.7 vCPU-minutes."]}}